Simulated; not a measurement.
{"formula": "Ge3Te2Se", "space_group": "P-3m1", "property": "band gap under pressure", "method": {"name": "r²SCAN+rVV10, from cells of slightly less and more volume with the shape and atoms relaxed, at 0 K", "program": "dft", "known_error": "In our tests of r²SCAN on nine mostly stiff crystals without moments, the gap's dE/d ln V was on average 1.0 eV from the measured one and its dE/dP 7 meV per GPa, though a soft crystal's error per GPa can be many times that."}, "notes": ["The remaining notes are on the crystal's structure and ground state.", "With spin–orbit coupling a gap in r²SCAN+rVV10 is usually too narrow, so it needn't be nearer the real one than the gap without."], "caution": "Some of these results are doubtful; see the notes after them.", "values": {"gap_slope_with_pressure_meV_per_GPa": -76.3, "gap_slope_with_log_volume_eV": 4.49, "least_direct_gap_slope_with_log_volume_eV": 4.49, "hydrostatic_bulk_modulus_GPa": 58.8}, "structure": {"cell": {"a": 4.118, "c": 10.044}, "sites": [["Ge", "1a", 0, 0, 0], ["Ge", "2d", "1/3", "2/3", 0.3473], ["Te", "2d", "1/3", "2/3", 0.8261], ["Se", "1b", 0, 0, 0.5]], "relaxed_in": "r²SCAN+rVV10", "starting_structure": "a calculated one from the Materials Project"}, "ground_state": {"method": "r²SCAN+rVV10", "program": "dft", "energy_above_hull_meV_per_atom": 64, "band_gap_eV": 0.15, "band_gap_with_spin_orbit_eV": 0.0, "magnetic_order": "none"}, "notes_on_the_results": {"notes": ["With 1% less and more volume (steps of 0.01 in ln V), and the shape and atoms relaxed, the pressure changes by +0.60 and −0.58 GPa, which is a bulk modulus of 58.8 GPa. Each 1% of volume changes a by 0.33% and c by 0.33%.", "The r²SCAN+rVV10 gap changes by −45 meV when squeezed and by +45 meV when stretched, so dE/d ln V is 4.49 eV and dE/dP is −76.3 meV per GPa.", "The gap stays direct, so the least direct gap has nearly the same slope.", "Spin–orbit coupling closes the gap in r²SCAN+rVV10, so these values, which leave it out, may be far off.", "The remaining notes are on the crystal's structure and ground state.", "Another structure of this formula, one from OQMD in space group P3m1, lies 19 meV per atom below the crystal.", "In r²SCAN+rVV10, a gap as narrow as this crystal's is often half the real one, or less."]}, "run_times": {"this_property": ["r²SCAN+rVV10 relaxation in a fixed cell, 5 runs (6 atoms, 243 k-points): from 7 s (1 step) to 17 s (3 steps) on 4 vCPUs (AMD EPYC), summing to 61 s.", "r²SCAN+rVV10 single point with band energies, 3 runs (6 atoms, 144 k-points, bands at 112 k-points): 14 to 15 s each on 4 vCPUs (AMD EPYC), summing to 43 s.", "Together these used 6.9 vCPU-minutes."]}}